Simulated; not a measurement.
{"formula": "Ag3Au", "space_group": "Pmmm", "property": "Mössbauer parameters", "of": {"nucleus": "197Au"}, "method": {"name": "r²SCAN", "program": "dft", "known_error": "Those of linear gold(I) were 11 to 38% too small, and those of square-planar gold(III) up to 1.9 mm/s off, most of all where the measured one is near zero."}, "notes": ["Spin–orbit coupling is left out, which can move the gradients at and beside Au. In our tests it moved some heavy elements' by next to nothing, and Bi's in Bi₂Se₃ by over half."], "structure": {"cell": {"a": 2.886, "b": 4.145, "c": 5.791}, "sites": [["Ag", "1a", 0, 0, 0], ["Ag", "2t", 0.5, 0.5, 0.2487], ["Au", "1c", 0, 0, 0.5]], "relaxed_in": "r²SCAN", "starting_structure": "a calculated one from the Alexandria database"}, "values": {"sites": {"Au": {"isomer_shift_mm_per_s": null, "quadrupole_splitting_mm_per_s": -0.68, "Vzz_1e21_V_per_m2": -6.09, "asymmetry": 0.61, "Vzz_axis": "along a (towards a neighbouring Au)"}}}, "ground_state": {"method": "r²SCAN", "program": "dft", "energy_above_hull_meV_per_atom": 9, "magnetic_order": "none"}, "notes_on_the_results": {"notes": ["The parameters are for atoms at rest. Velocities are for the γ ray of 77.3 keV. The splitting has the sign of eQVzz, for the ground level's tabulated quadrupole moment Q of +547 mb (Stone, IAEA, INDC(NDS)-0833, 2021).", "At Au the isomer shift comes out as +1.10 mm/s.", "By Löwdin's projections in the DFT code, Au's d orbitals hold 9.80 electrons, and dxy + dx²−y² − (dxz + dyz)/2 − dz² is +0.02, with z along the axis of Vzz. These counts move charge from anions to cations, so they compare only between sites with like neighbours, and to about 0.03 electron. A positive imbalance makes Vzz more positive, but uneven p orbitals, which aren't counted, often outweigh it.", "The isomer shift is against a source in Pt, from the density at the nucleus by a straight line that is fitted to the measured shifts of 12 sites. It misses those by nearly a fifth of their range, so the shift isn't given as a value.", "The remaining notes are on the crystal's structure and ground state.", "The crystal's relaxation began in space group P2/m with 4 atoms in the primitive cell, and ended within 0.03 Å of the higher symmetry of space group Pmmm.", "The crystal lies 9 meV per atom above another structure of this formula, one from the Materials Project in space group Pm-3m."]}, "run_times": {"this_property": ["r²SCAN single point with electric field gradients (4 atoms, 14,364 k-points): 68 s on 16 vCPUs (Intel Xeon).", "r²SCAN single point with electric field gradients on a coarser k-mesh as a check (4 atoms, 5,460 k-points): 2.1 min on 4 vCPUs (Intel Xeon).", "r²SCAN single point (4 atoms, 2,816 k-points): 18 s on 16 vCPUs (AMD EPYC).", "Together these used 32 vCPU-minutes."]}}